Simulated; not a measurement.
{"formula": "Ba8RhPdAg2", "space_group": "P2/m", "property": "electric field gradients and quadrupole couplings", "method": {"name": "r²SCAN", "program": "our DFT code", "known_error": "In our tests on 74 crystals, 83 quadrupole couplings of various elements lay typically 10% from the measured ones, and within 25% four times in five, though small ones can be far off."}, "notes": ["The gradients are for atoms at rest. Vzz is the tensor's principal value of largest size. A coupling is the size of eQVzz/h, for the isotope's tabulated quadrupole moment Q (Stone, IAEA, INDC(NDS)-0833, 2021). A site's number counts its element's sites in the structure's order.", "The gradient at Pd is what is left of large parts that cancel. In our repeats of gradients over 0.3 × 10²¹ V/m² that passed our other checks, our DFT code's and VASP's sizes differed by over a quarter at 3 of 36 sites of Pd and 12 of 55 of Pt."], "caution": "Some of these results are doubtful; see the notes after them.", "structure": {"cell": {"a": 7.685, "b": 9.466, "c": 7.79, "beta": 90.43}, "sites": [["Ba", "2m", 0.2585, 0, 0.2979], ["Ba", "2n", 0.2696, 0.5, 0.3078], ["Ba", "4o", 0.2081, 0.2418, 0.8268], ["Rh", "1a", 0, 0, 0], ["Pd", "1b", 0, 0.5, 0], ["Ag", "2l", 0.5, 0.2455, 0.5]], "relaxed_in": "r²SCAN", "starting_structure": "a calculated one from the Alexandria database"}, "values": {"sites": {"Ba1": {"Vzz_1e21_V_per_m2": -3.85, "asymmetry": 0.69, "Vzz_axis": "towards a neighbouring Rh", "isotope": "137Ba", "quadrupole_coupling_size_MHz": 21.9, "highest_NQR_line_MHz": 11.8}, "Ba2": {"Vzz_1e21_V_per_m2": -4.18, "asymmetry": 0.82, "Vzz_axis": "towards a neighbouring Pd", "isotope": "137Ba", "quadrupole_coupling_size_MHz": 23.8, "highest_NQR_line_MHz": 13.2}, "Ba3": {"Vzz_1e21_V_per_m2": 5.27, "asymmetry": 0.18, "Vzz_axis": "at 90° to its shortest bond (to Rh)", "isotope": "137Ba", "quadrupole_coupling_size_MHz": 30.1, "highest_NQR_line_MHz": 15.1}, "Rh": {"Vzz_1e21_V_per_m2": -2.72, "asymmetry": 0.25}, "Pd": {"Vzz_1e21_V_per_m2": -4.1, "asymmetry": 0.1, "isotope": "105Pd", "quadrupole_coupling_size_MHz": 65.5, "highest_NQR_line_MHz": 19.6}, "Ag": {"Vzz_1e21_V_per_m2": 2.5, "asymmetry": 0.6}}}, "ground_state": {"method": "r²SCAN", "program": "our DFT code", "energy_above_hull_meV_per_atom": 27, "magnetic_order": "none"}, "notes_on_the_results": {"notes": ["At Rh, Pd and Ag, a coarser mesh of k-points may change the gradient by up to a quarter, or by 0.04 × 10²¹ V/m² where it is small.", "Where the asymmetry is near 1, Vzz's sign and axis say little."]}, "run_times": {"this_property": ["Our DFT code, r²SCAN single point with electric field gradients, 2 runs (12 atoms): 24 s (160 k-points) and 44 s (320 k-points) on 16 vCPUs (AMD EPYC)."]}}